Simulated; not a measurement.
{"formula": "ScIrSb", "space_group": "F-43m", "property": "orbital make-up of the electronic states", "method": {"name": "r²SCAN, with Löwdin's projections of the states", "program": "our DFT code", "known_error": "In our tests on 61 crystals, our DFT code and VASP agreed within 0.05 eV on a centre and 1 point on a share nine times in ten, but another choice of orbitals often changes a share by 10 to 60% of itself, and typically moves a centre by 0.1 eV, or by 0.3 for an early metal's d and 0.7 for a metal's p."}, "notes": ["Our DFT code projects the states on free atoms' orbitals, made orthogonal by Löwdin's method, and our own script averages over energy, so counts and shares are approximate.", "A shell's centre is the mean energy of the middle 80% of its filled states, over all its element's atoms, and its marks are the means around their 10% and 90% points. Its count includes its share of the bonds, so a formally empty shell has one too.", "Energies are from the Fermi level, and states are counted down to −12 eV, or −17 for Sc 3d, Sb 5s and Sb 5p. A shell may have gaps between its marks, so its centre is a mean and needn't be a level. Weight in a distant band can pull a mark far out, and the centre too.", "Densities of states are of both spins, and are converged to about 5%, except beside narrow peaks and in dips. Those at the Fermi level are averaged over about 0.1 eV, so beside a steep edge they take in its tail.", "The rest of the states lies in shells that aren't named, such as most elements' outer s, or in no orbital, as between the atoms. Most metals' empty p shells aren't projected on, so their neighbours' counts and shares take in part of that weight.", "The d shell of Sc is wide enough to take in part of the neighbours' states, so its weight in the filled states and at the Fermi level can be too high.", "These states are calculated without spin–orbit coupling, which would split Ir 5d and Sb 5p."], "structure": {"cell": {"a": 6.309}, "sites": [["Sc", "4a", 0, 0, 0], ["Ir", "4c", 0.25, 0.25, 0.25], ["Sb", "4b", 0.5, 0.5, 0.5]], "relaxed_in": "r²SCAN", "starting_structure": "a calculated one, made by putting other elements into a structure from the Materials Project or the Crystallography Open Database and relaxing it with the learned potential PET-OMat"}, "values": {"filled_shells": {"Sc 3d": {"electrons_per_atom": 1.8, "centre_eV": -2.02, "lower_mark_eV": -5.7, "upper_mark_eV": -0.2}, "Ir 5d": {"electrons_per_atom": 8.2, "centre_eV": -2.48, "lower_mark_eV": -4.2, "upper_mark_eV": -1.0}, "Sb 5s": {"electrons_per_atom": 1.6, "centre_eV": -9.9, "lower_mark_eV": -10.6, "upper_mark_eV": -5.7}, "Sb 5p": {"electrons_per_atom": 3.6, "centre_eV": -3.44, "lower_mark_eV": -5.3, "upper_mark_eV": -0.4}}, "states_at_the_fermi_level_per_eV_per_atom": 0.82, "mean_states_per_eV_per_atom_in_ranges_from_the_fermi_level": {"−1.5 to 0 eV": 0.73, "−0.3 to 0 eV": 0.92, "0 to 0.3 eV": 0.7, "0 to 1.5 eV": 0.22}, "shares_at_the_fermi_level_percent": {"Sc 3d": 37, "Ir 5d": 27, "Sb 5p": 26, "Sb 5s": 1, "the rest": 9}, "states_at_the_fermi_level_per_eV_per_atom_of_its_element": {"Sc 3d": 0.9, "Ir 5d": 0.67, "Sb 5s": 0.024, "Sb 5p": 0.65}}, "ground_state": {"method": "r²SCAN", "program": "our DFT code", "energy_above_hull_meV_per_atom": 0, "magnetic_order": "none"}, "notes_on_the_results": {"notes": ["Within 1.5 eV of the Fermi level the density of states, per eV and atom and averaged over about 0.1 eV, is highest (1.06) at −0.35 eV. It stays above half of that from −1.43 to +0.28 eV. Within 1.5 eV of the Fermi level it is lowest (0.000) at the upper end of that range."]}, "run_times": {"this_property": ["Our DFT code, r²SCAN single point with density of states (3 atoms, 10×10×10 k-mesh, 18×18×18 k-mesh for the density of states): 13 s on 4 vCPUs (AMD EPYC)."]}}